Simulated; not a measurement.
{"formula": "Fe2Ni3Al", "space_group": "Cmmm", "property": "electric field gradients and quadrupole couplings", "method": {"name": "r²SCAN", "program": "our DFT code", "known_error": "In our tests on 74 crystals, none a known magnet or with a U, 83 quadrupole couplings lay typically 10% from the measured ones, but small ones can be far off, and in four salts with nearly degenerate d orbitals Fe's Mössbauer splittings were mostly 1.6 to 3 times too large."}, "notes": ["The gradients are for atoms at rest. Vzz is the tensor's principal value of largest size. A coupling is the size of eQVzz/h, for the isotope's tabulated quadrupole moment Q (Stone, IAEA, INDC(NDS)-0833, 2021). A site's number counts its element's sites in the structure's order.", "The gradients are those of the magnetic state, whose order, uneven filling of the orbitals or slight distortion can give a site a gradient or an asymmetry that the structure's symmetry forbids. Where it makes a site's atoms differ, the largest is given. An NQR line leaves out the hyperfine field of that order, which would split it.", "The remaining notes are on the crystal's structure and ground state.", "r²SCAN puts the magnetic metals Cr, Fe and Co too low in energy beside many of their compounds, so one that has been made can seem unstable, most of all where that element is among its competing phases.", "r²SCAN can give a metal moments that are too large, or that the real one lacks, and can choose the wrong order."], "caution": "Some of these results are doubtful; see the notes after them.", "structure": {"cell": {"a": 3.669, "b": 11.027, "c": 6.796}, "sites": [["Fe", "2a", 0, 0, 0], ["Fe", "2d", 0, 0, 0.5], ["Fe", "4i", 0, 0.3335, 0], ["Ni", "4l", 0, 0.5, 0.2516], ["Ni", "8n", 0, 0.1657, 0.2551], ["Al", "4j", 0, 0.3364, 0.5]], "relaxed_in": "r²SCAN", "starting_structure": "a calculated one from the Alexandria database"}, "values": {"sites": {"Fe1": {"Vzz_1e21_V_per_m2": 3.15, "asymmetry": 0.91}, "Fe2": {"Vzz_1e21_V_per_m2": -2.95, "asymmetry": 0.49}, "Fe3": {"Vzz_1e21_V_per_m2": 4.06, "asymmetry": 0.19}, "Ni1": {"Vzz_1e21_V_per_m2": 2.27, "asymmetry": 0.51, "isotope": "61Ni", "quadrupole_coupling_size_MHz": 8.88, "highest_NQR_line_MHz": 4.63}, "Ni2": {"Vzz_1e21_V_per_m2": 0.82, "asymmetry": 0.64, "isotope": "61Ni", "quadrupole_coupling_size_MHz": 3.2, "highest_NQR_line_MHz": 1.7}, "Al": {"Vzz_1e21_V_per_m2": 0.2, "asymmetry": 0.45, "Vzz_axis": "along b", "isotope": "27Al", "quadrupole_coupling_size_MHz": 0.694, "highest_NQR_line_MHz": 0.201}}}, "ground_state": {"method": "r²SCAN", "program": "our DFT code", "energy_above_hull_meV_per_atom": 51, "magnetic_order": "ferromagnetic"}, "notes_on_the_results": {"notes": ["By Löwdin's projections, Al's p orbital along the axis of Vzz holds 0.89 electrons, and the two across it 0.93 each on average. These counts move charge from anions to cations, so they compare only between sites with like neighbours, and to about 0.03 electron. In our tests an imbalance of under 0.2 electron followed the gradient poorly.", "The gradient at Ni1 and Ni2 is less sure than the known error says. In our repeats of gradients over 0.3 × 10²¹ V/m² that passed our other checks, our DFT code's and VASP's sizes differed by over a quarter at 17 of 48 sites of Ni and 12 of 44 of Ir, against 4% of all others.", "At Fe1, Fe2, Fe3, Ni1 and Ni2, a coarser mesh of k-points may change the gradient by up to a quarter, or by 0.04 × 10²¹ V/m² where it is small.", "Where the asymmetry is near 1, Vzz's sign and axis say little."]}, "run_times": {"this_property": ["Our DFT code, r²SCAN single point with electric field gradients, 2 runs (12 atoms, spin-polarised): 59 s (750 k-points) and 89 s (1,344 k-points) on 16 vCPUs (AMD EPYC).", "Our DFT code, r²SCAN single point (12 atoms, 750 k-points, spin-polarised): 70 s on 16 vCPUs (AMD EPYC).", "Together these used 58 vCPU-minutes."]}}